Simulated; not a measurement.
{"formula": "MgZnTi2O6", "space_group": "R3", "property": "Raman spectrum", "method": {"name": "harmonic modes at Γ, from force constants, Born charges and Raman tensors by perturbation theory in r²SCAN, with Placzek's formula for a powder's areas at 532 nm and 300 K, off resonance", "program": "The DFT code, with our own scripts for the modes, their symmetries and their areas", "known_error": "In our tests on 40 insulators, half of 110 measured Raman lines were met within 1.4%, and nine in ten within 7%; the line of largest area was the one that is measured strongest in 8 of 10 crystals (whose spectra we took from memory), and no efficiency was set against a measured one."}, "notes": ["Strongest means of largest area. Widths aren't calculated, and a narrow line may stand taller.", "Only a few kinds of bond are examined in naming a mode's motion, so it may also stretch others.", "The remaining notes are on the crystal's structure and ground state.", "In a wide-gap oxide of Ti, V, Nb, Ta, Mo or W, the gap in r²SCAN is typically 0 to 15% below the measured edge of absorption, by our tests."], "values": {"lines_allowed_by_symmetry": 18, "strongest_line_cm-1": 710, "strongest_line_percent_of_area": 37, "strongest_line_efficiency_1e-9_per_cm_per_sr": 560, "total_efficiency_1e-9_per_cm_per_sr": 1500, "lines": [{"frequency_cm-1": 151, "symmetry": "A", "area_percent_of_strongest": "<1", "kinetic_energy_and_motion": "Zn 68%, O 16%"}, {"frequency_cm-1": 187, "symmetry": "E", "area_percent_of_strongest": 8, "kinetic_energy_and_motion": "Zn 66%, O 19%"}, {"frequency_cm-1": 239, "symmetry": "A", "area_percent_of_strongest": 31, "kinetic_energy_and_motion": "Ti 89%"}, {"frequency_cm-1": 271, "symmetry": "E", "area_percent_of_strongest": 20, "kinetic_energy_and_motion": "O 66%, Ti 21%"}, {"frequency_cm-1": 286, "symmetry": "E", "area_percent_of_strongest": 13, "kinetic_energy_and_motion": "O 77%"}, {"frequency_cm-1": 305, "symmetry": "A", "area_percent_of_strongest": 3, "kinetic_energy_and_motion": "Mg 54%, O 41%"}, {"frequency_cm-1": 315, "symmetry": "E", "area_percent_of_strongest": 6, "kinetic_energy_and_motion": "Mg 41%, O 30%, Ti 28%"}, {"frequency_cm-1": 342, "symmetry": "E", "area_percent_of_strongest": 37, "kinetic_energy_and_motion": "O 43%, Ti 28%, Mg 28%"}, {"frequency_cm-1": 395, "symmetry": "A", "area_percent_of_strongest": 7, "kinetic_energy_and_motion": "O 84%"}, {"frequency_cm-1": 404, "symmetry": "A", "area_percent_of_strongest": 1, "kinetic_energy_and_motion": "O 61%, Ti 21%, Mg 16%"}, {"frequency_cm-1": 432, "symmetry": "E", "area_percent_of_strongest": 2, "kinetic_energy_and_motion": "O 92%"}, {"frequency_cm-1": 478, "symmetry": "E", "area_percent_of_strongest": 15, "kinetic_energy_and_motion": "O 66%, Ti 27%"}, {"frequency_cm-1": 487, "symmetry": "A", "area_percent_of_strongest": 12, "kinetic_energy_and_motion": "O 99%; stretches Ti–O"}, {"frequency_cm-1": 505, "symmetry": "A", "area_percent_of_strongest": "<1", "kinetic_energy_and_motion": "O 67%, Ti 31%; stretches Ti–O"}, {"frequency_cm-1": 534, "symmetry": "E", "area_percent_of_strongest": 1, "kinetic_energy_and_motion": "O 87%; stretches Ti–O"}, {"frequency_cm-1": 633, "symmetry": "E", "area_percent_of_strongest": 16, "kinetic_energy_and_motion": "O 86%; stretches Ti–O"}, {"frequency_cm-1": 697, "symmetry": "A", "area_percent_of_strongest": 2, "kinetic_energy_and_motion": "O 94%; stretches Ti–O"}, {"frequency_cm-1": 710, "symmetry": "A", "area_percent_of_strongest": 100, "kinetic_energy_and_motion": "O 98%; stretches Ti–O"}], "optical_modes_by_where_symmetry_allows_them": {"Raman and infrared": "9A + 9E"}, "mean_electronic_permittivity": 4.86}, "structure": {"cell": {"a": 5.06, "c": 13.89}, "sites": [["Mg", "3a", 0, 0, 0], ["Zn", "3a", 0, 0, 0.2847], ["Ti", "3a", 0, 0, 0.4995], ["Ti", "3a", 0, 0, 0.7895], ["O", "9b", 0.0167, 0.6482, 0.0669], ["O", "9b", 0.0399, 0.3506, 0.5592]], "relaxed_in": "r²SCAN", "starting_structure": "a calculated one from the Materials Project"}, "ground_state": {"method": "r²SCAN", "program": "dft", "energy_above_hull_meV_per_atom": 4, "magnetic_order": "none"}, "notes_on_the_results": {"notes": ["In the vibration at 710 cm⁻¹, with the largest move of an atom taken as 0.1 Å, the first-order changes of length include +0.02 to +0.10 Å for Ti–O (1.86 to 2.11 Å long, and changing most at 1.86), −0.07 to −0.06 Å for Zn–O (2.02 to 2.24 Å long) and −0.07 to −0.05 Å for Mg–O (2.05 to 2.15 Å long, and changing most at 2.05).", "For the three strongest lines, the sites with at least 15% of the kinetic energy are: O1 (59%) and O2 (39%) in the A line at 710 cm⁻¹; Mg (28%), O1 (26%), O2 (16%) and Ti2 (15%) in the E line at 342 cm⁻¹; Ti1 (50%) and Ti2 (38%) in the A line at 239 cm⁻¹. An element's sites are numbered in the structure's order.", "Polar modes are given at their transverse frequencies, with only the Raman area that is scattered within about 15 cm⁻¹ of those. Their longitudinal and oblique waves scatter at other frequencies, up to 791 cm⁻¹, and are left out of the lines, the total and the shares.", "A separate calculation of its harmonic spectrum, by frozen waves, found no imaginary mode at its own wavevectors."]}, "run_times": {"this_property": ["r²SCAN DFPT Γ-point phonons, permittivity and Born charges with their ground state (10 atoms, 98 k-points, further k-points of its own for the field's response): 72 s on 4 vCPUs (Intel Xeon Platinum 8124M).", "r²SCAN DFPT Raman tensors and χ⁽²⁾ with their ground state (10 atoms, 3×3×3 k-mesh, 4×4×4 k-mesh for the density and further k-points of its own for the field's response): 28 s on 16 vCPUs (Intel Xeon).", "Together these used 12 vCPU-minutes."]}}